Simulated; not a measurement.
{"title": "A matched pair for the selective deposition of HfO₂: HfCp₂Me₂, with no inhibitor, on TiSi₂(001) and on SiO₂", "precursor": "HfCp₂Me₂ [bis(cyclopentadienyl)dimethylhafnium]", "series": ["Selective deposition: HfCp₂Me₂ [bis(cyclopentadienyl)dimethylhafnium], with no inhibitor, on two surfaces. The first is each member in turn, and the second is amorphous SiO₂ with 4.1 OH per nm²", "Selective deposition: each precursor, with no inhibitor, on two surfaces. The first is bare C54-TiSi₂(001), and the second is amorphous SiO₂ with 4.1 OH per nm²"], "method": "Plane-wave PAW DFT, on periodic slabs. Learned potentials quenched any glass and proposed the poses and paths, and r²SCAN+rVV10 refined the lowest, so it gives the structures, bond lengths and charges. The other functionals' energies are single points on those structures, with hybrids only where the slab has a gap. A lower pose or path may exist, and only a few sorts of first reaction were searched.", "known_errors": "Such calculations failed our test of whether they predict a measured selectivity. A kinetic rule, which we fixed beforehand, turned their energies into a call of growth on one surface, on the other, or with no selectivity. It was right for 22 of 50 published cases (44%), where always saying “no selectivity” is right for 25. Of the 25 selective cases it got 6 and had 3 backwards, and it called 9 of the other 25 selective. Where all the functionals agreed it was right for 19 of 38. On 24 further cases it got 11, as does that same guess. This tests the slabs, the energies and that rule together, and says nothing of any one energy's accuracy. The simpler comparisons of rates that are given here weren't tested themselves, and neither they nor the methods' agreement should be read as a forecast of whether or where a film grows. Each surface is one small, ideal patch, which is taken to stay as it is. A rate is that of the most reactive site that was found, however scarce, so a face with few such sites can seem as reactive as one with many. Steps, grain boundaries, dirt, later reactions, the precursor's decomposition in the gas and the growth of nuclei are left out, so a ratio of first steps' rates isn't a film's selectivity. This method's transition states missed our check against measurements: r²SCAN+rVV10 put 18 of 19, mostly of small molecules on silicon and metals, lower against the gas than experiments do, and was off by 0.38 eV on average (76% of their mean size, or 3.7 decades in a rate at 250 °C), and rev-vdW-DF2 by 0.30 eV (59%). A second check judged r²SCAN+rVV10's mean errors by pass marks that we fixed beforehand. Its measurements are mostly of small molecules, and its desorptions mostly of weakly bound ones, near 200 K. The 55 free-energy barriers to desorption from metals were 22% off, mostly too high, which passes, but is no better than guessing one value for all (rev-vdW-DF2 was 30% off, mostly too low, and misses). Without Au and Ag r²SCAN+rVV10's error is 32%, which would miss. The 31 on bare oxides and graphite were 18% off, which passes (rev-vdW-DF2 was 29% off, and misses). The 20 prefactors of desorption were 1.5 decades off, mostly too high, which only just passes, but is no better than guessing one value for all. The 16 free-energy barriers to a first reaction on metals were 26% off, mostly too low, which misses (rev-vdW-DF2 was 26% off, mostly too low, and misses). The 14 free-energy barriers to a layer's decomposition on metals were 51% off, mostly too high, which misses, and is no better than guessing one value for all (rev-vdW-DF2 was 50% off, and misses). The worst was four times too high, in a perfect layer that left its fragments no free site, and 3 more layers gave no value. The 10 chances that a precursor reacts at a collision were 4.2 decades off, too high in 8, which misses, and is no better than guessing one value for all (rev-vdW-DF2 was 4.0 decades off, too high in 8, and misses). About half of those references are our estimates from the dose that saturates a face, whereas the calculation is for its best site. The 12 chances that H₂ or CH₄ reacts at a collision with a metal were 1.6 decades off, too high in 12, which passes (rev-vdW-DF2 was 1.0 decades off, too high in 10, and passes). The 43 full layers' densities were 27% off, which misses. On metals the outcome was right for 42 of 43 molecules that react on heating, and 18 of 27 that leave whole, which misses. Another 5 of its slowest cases hadn't ended. No rate was checked for a precursor of Mo, Ru or Hf, on a native oxide, or for any precursor on a layer. The TiSi₂(001) slab isn't in its lowest form. The values here count from the slab as it was prepared, unless they say otherwise. We didn't test whether a state has taken a lower form. The SiO₂ slab isn't in its lowest form. The values here count from the slab as it was prepared, unless they say otherwise.", "definitions": "Energies are electronic ones, in eV, with no zero-point term. A binding energy, a top and a reaction energy count from the surface and the molecule apart, and are negative where they lie lower. A reaction's top is its highest saddle, or what stands in for one, and its products may lie higher still. Its barrier is that top above the whole molecule's bound state, as it's given. No barrier was searched between that state and the gas or a path's start, so the desorption barrier is taken as the binding's size. A reaction's values are those of the site where its path was followed, and its product may lie lower at another. A table of the fastest reaction's rates takes each method's own fastest at each temperature. A star marks what is bound to the surface, and ·H a molecule or ligand that has taken up a hydrogen.", "rates": {"about": "Rates are by transition-state theory, from each named method's energies on r²SCAN+rVV10's structures, with a value for each temperature. The spread is the range of the methods' logarithms. rev-vdW-DF2 and optB88-vdW are close kin, so their agreement shows little. Gases are ideal, with their translation, rigid rotation, symmetry number and spin. Calculated vibrations are r²SCAN+rVV10's harmonic ones, of the whole molecule and of the surface's light atoms that it engages. A small imaginary one counts as real, and any under 50 cm⁻¹ is raised to that. Estimated vibrations come from a rule of ours, which turns a gas's rigid motions into soft vibrations and is fitted to calculated ones, so their prefactors are only typical ones. On 919 calculated states, most of them outside that fit, it misses the free energy's thermal part by 12% on average (about 13-fold in a rate at 280 °C), and by far more with bulky ligands, so it's shifted to match a like calculated state where there is one. Every site is taken to cover 0.2 nm², to match the calculated one, to ignore its neighbours and to trap each molecule that strikes it while it's empty. Desorption follows from that by detailed balance. “At once” marks a constant over kT/h, about 10¹³ s⁻¹, where this theory fails and no spread is given. A reaction's rate is how fast an unreacted site is converted for good, if that were its only reaction. A product can fall back until its by-product leaves, or until a further step uses it up, which is assumed to take a second. Only the time that a site spends unreacted is counted, so a rate can exceed that step's. An H atom that splits off an arriving molecule on a metal is assumed not to return. The rate includes the wait for a molecule, so it can't exceed the collisions, and methods that all reach that limit may still differ on the barrier. Tunnelling, other conformers and a weakly bound molecule's free gliding are left out, so the spread isn't the whole error. These are single steps on an ideal face, and not rates of growth.", "celsius": [150, 250, 350], "pressures_Pa": {"precursor": 10}}, "surfaces": {"TiSi₂(001)": {"is": "bare C54-TiSi₂(001)", "note": "This four-layer slab takes a slight (2×1) distortion, which is calculated and not a measured one.", "work_function_eV": {"r²SCAN+rVV10": 3.84}}, "SiO₂": {"is": "amorphous SiO₂ with 4.1 OH per nm²", "note": "This is one patch of 1.5 nm² of one glass, whose sites differ from each other and from other patches'. It has strained small rings, and hollows about 5 Å deep.", "slab's_band_edges_from_the_vacuum_eV": {"r²SCAN+rVV10": {"highest_filled": -8.15, "lowest_empty": -1.93}, "HSE06-D3(BJ)": {"highest_filled": -9.09, "lowest_empty": -1.75}}}}, "precursor_on_the_clean_surfaces": {"TiSi₂(001)": {"cell": "1.57 nm², 96 atoms before the gas, 3×3 k-points and 510 eV", "doubts": ["Some of these results are doubtful; see the notes after them."], "whole_molecule": {"held_by": "2 bonds between its C and the face's Ti", "shortest_distances_Å": {"its C to the face's Ti": 2.5}, "bader_charge_of_the_bound_molecule_e": -0.05, "binding_energy_eV": {"r²SCAN+rVV10": -1.63, "rev-vdW-DF2": -1.4, "optB88-vdW": -1.58, "spread": "0.23 eV (14%)"}, "vibrations": "calculated", "desorption": {"log10_prefactor_per_second_at_250_C": 18.4, "log10_rate_constant_per_second": {"r²SCAN+rVV10": [-0.1, 3.5, 5.8], "rev-vdW-DF2": [2.7, 5.7, 7.7], "optB88-vdW": [0.4, 3.9, 6.2], "spread": [2.8, 2.2, 1.9]}}}, "fastest_reaction_by_r²SCAN+rVV10_at_250_C": {"equation": "HfCp₂Me₂ → Hf(C₅H₅)Me₂* + C₅H₅*", "sort": "scission of its Hf–C₅H₅ bond", "lengths_at_its_top_Å": {"Hf–C, parting": 2.51}, "bader_charge_of_the_gas's_atoms_at_its_end_e": -0.66, "barrier_eV": {"r²SCAN+rVV10": 0.51, "rev-vdW-DF2": 0.31, "optB88-vdW": 0.5, "spread": "0.20 eV (39%)"}, "vibrations": "calculated", "log10_prefactor_per_second_at_250_C": 11.4}, "log10_rate_of_the_fastest_reaction_per_site_per_second": {"r²SCAN+rVV10": [4.1, 4.1, 4.0], "rev-vdW-DF2": [4.1, 4.1, 4.0], "optB88-vdW": [4.1, 4.1, 4.0], "spread": [0.0, 0.0, 0.0]}, "other_reactions": [{"equation": "HfCp₂Me₂ → C₁₂H₁₅Hf* + H*, by C–H scission", "doubts": ["Some of these results are doubtful; see the notes after them."], "notes_on_the_results": {"doubts": ["Its reaction energy is that of a lower form of the product, to which no way was calculated."]}}, {"equation": "HfCp₂Me₂ → Hf(C₅H₅)₂Me* + Me*, with further changes of bonds", "notes_on_the_results": {"doubts": ["At 250 °C its product mostly falls back.", "Bonds other than its own changed too, and the energies include that.", "A path with a saddle 0.11 eV lower was passed over, for its poorer product or its other stages."]}}], "notes_on_the_results": {"doubts": ["The face has rearranged under the bound molecule, in that 5 of its Si–Si and 2 of its Ti–Si bonds parted. The binding includes that, and no barrier to it was searched for.", "The lowest pose, at -1.70 eV in r²SCAN+rVV10, has one of the molecule's own bonds open. It isn't taken as the bound molecule, as a reaction's path opens such a bond on its way. That can be easy, and a molecule that settles in that pose is held more firmly, and may face higher barriers, than is given."]}}, "SiO₂": {"cell": "1.45 nm², 101 atoms before the gas, 1×1 k-points and 540 eV", "whole_molecule": {"held_by": "no bond or hydrogen bond, going by distances", "shortest_distances_Å": {"its C to the face's H": 2.1}, "bader_charge_of_the_bound_molecule_e": 0.06, "binding_energy_eV": {"r²SCAN+rVV10": -1.2, "rev-vdW-DF2": -1.09, "optB88-vdW": -1.44, "HSE06-D3(BJ)": -1.35, "ωB97M-V": -1.3, "spread": "0.35 eV (29%)"}, "vibrations": "calculated", "desorption": {"log10_prefactor_per_second_at_250_C": 18.1, "log10_rate_constant_per_second": {"r²SCAN+rVV10": [5.3, 7.8, 9.4], "rev-vdW-DF2": [6.6, 8.9, 10.3], "optB88-vdW": [2.4, 5.5, 7.5], "HSE06-D3(BJ)": [3.4, 6.3, 8.2], "ωB97M-V": [4.1, 6.8, 8.6], "spread": [4.2, 3.4, 2.8]}}}, "fastest_reaction_by_r²SCAN+rVV10_at_250_C": {"equation": "O–H* + HfCp₂Me₂ → O–Hf(C₅H₅)₂Me* + CH₄", "doubts": ["Some of these results are doubtful; see the notes after them."], "sort": "exchange of its Me with the face's O–H", "lengths_at_its_top_Å": {"O–H, parting": 1.31, "Hf–C, parting": 2.43, "H–C, forming": 1.32, "Hf–O, forming": 3.58}, "barrier_eV": {"r²SCAN+rVV10": 0.46, "rev-vdW-DF2": 0.36, "optB88-vdW": 0.38, "HSE06-D3(BJ)": 0.51, "ωB97M-V": 0.64, "spread": "0.28 eV (61%)"}, "reaction_energy_with_the_by_product_in_the_gas_eV": {"r²SCAN+rVV10": -2.51, "rev-vdW-DF2": -2.42, "optB88-vdW": -2.74, "HSE06-D3(BJ)": -2.58, "ωB97M-V": -2.59, "spread": "0.32 eV (13%)"}, "desorption_barrier_of_the_by_product_eV": {"r²SCAN+rVV10": 0.16, "rev-vdW-DF2": 0.15, "optB88-vdW": 0.22, "HSE06-D3(BJ)": 0.18, "ωB97M-V": 0.18, "spread": "0.07 eV (44%)"}, "vibrations": "calculated", "log10_prefactor_per_second_at_250_C": 12.4, "notes_on_the_results": {"doubts": ["Another proposed path, which might be lower, came to nothing in DFT."]}}, "log10_rate_of_the_fastest_reaction_per_site_per_second": {"r²SCAN+rVV10": [4.1, 4.1, 3.7], "rev-vdW-DF2": [4.1, 4.0, 3.7], "optB88-vdW": [4.1, 4.1, 4.1], "HSE06-D3(BJ)": [4.1, 4.1, 4.0], "ωB97M-V": [4.1, 3.9, 3.3], "spread": [0.0, 0.2, 0.8]}, "other_reactions": [{"equation": "O–H* + HfCp₂Me₂ → O–Hf(C₅H₅)Me₂* + CpH", "doubts": ["Some of these results are doubtful; see the notes after them."], "r²SCAN+rVV10": {"reaction_energy_with_the_by_product_in_the_gas_eV": -0.49}, "notes_on_the_results": {"doubts": ["Its saddle is very loose, or another motion's."]}}]}}, "comparison": {"about": "These are calculated steps on ideal slabs, and no forecast of whether or where a film grows, even where the methods agree. A rule that we built on such steps called 22 of 50 published cases of selective deposition rightly (44%), where always saying “no selectivity” gets 25. What follows comes from the same states as the rates above. The precursor's uptake is how often an empty site gains it for at least a second. Where the bound molecule stays that long, every collision is assumed to count, less any that a calculated saddle before that state turns back. Otherwise it's the collisions times the chance of its likeliest reaction that leaves its central atom there. It has a range where a product can fall back or carry that atom off, or where the whole molecule, if it ignored its neighbours, would fill most sites but leaves within a second, as the further step that uses that state up takes a second or no time. Where r²SCAN+rVV10 has a by-product leave within that second, its calculated exit is the further step, and gives no range.", "log10_of_the_precursor's_uptake_on_TiSi₂(001)_over_that_on_SiO₂": {"r²SCAN+rVV10": [0.0, 0.0, 0.3], "rev-vdW-DF2": [0.0, 0.1, 0.4], "optB88-vdW": [0.0, 0.0, 0.0], "spread": [0.0, 0.1, 0.4]}, "at_250_C": "By r²SCAN+rVV10, on TiSi₂(001) the precursor is taken up by reacting (HfCp₂Me₂ → Hf(C₅H₅)Me₂* + C₅H₅*), at about 10^4 s⁻¹. On SiO₂ the precursor is taken up by reacting (O–H* + HfCp₂Me₂ → O–Hf(C₅H₅)₂Me* + CH₄), at about 10^4 s⁻¹. Its calculated uptake is within tenfold on the two by all 3 methods. It's over 1 s⁻¹ on both by all 3 methods."}, "run_times": {"about": "Measured hours of all the calculations that this pair draws on, most of which other records share. A card is a GPU.", "programs": ["dft", "dft", "PET-MAD-S 1.6.0", "simple-dftd3 1.7"], "r²SCAN+rVV10": {"core_hours": 1297.17, "card_hours": 0.28}, "rev-vdW-DF2": {"core_hours": 58.67}, "optB88-vdW": {"core_hours": 85.25}, "HSE06-D3(BJ)": {"core_hours": 0.16, "card_hours": 0.07}, "ωB97M-V": {"core_hours": 0.46, "card_hours": 0.15}, "searches, and other runs": {"core_hours": 232.72, "card_hours": 0.07}}}